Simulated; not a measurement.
{"formula": "Bi4S3", "space_group": "R-3m", "property": "band gap", "method": {"name": "HSE06, without phonons or spin–orbit coupling, but for the values that name the coupling", "program": "dft", "known_error": "In our tests HSE06 closed several narrow gaps, of up to 0.3 eV, and an optical one of 0.75 eV. A zero can also be false where the real crystal has a lower symmetry."}, "notes": ["The calculation keeps the crystal's symmetry, so it could miss a gap that needs orbitals or charges to order, or atoms to pair."], "caution": "The crystal's structure or ground state is in some doubt; see the notes after the results.", "structure": {"cell": {"a": 4.163, "c": 39.859}, "sites": [["Bi", "6c", 0, 0, 0.1442], ["Bi", "6c", 0, 0, 0.2892], ["S", "3a", 0, 0, 0], ["S", "6c", 0, 0, 0.412]], "relaxed_in": "r²SCAN+rVV10", "starting_structure": "a calculated one from the Open Quantum Materials Database"}, "values": {"band_gap_eV": 0.0, "band_gap_with_spin_orbit_eV": 0.0}, "ground_state": {"method": "r²SCAN+rVV10", "program": "dft", "energy_above_hull_meV_per_atom": 42, "band_gap_eV": 0.0, "band_gap_with_spin_orbit_eV": 0.0, "magnetic_order": "none"}, "notes_on_the_results": {"notes": ["The valence and conduction bands overlap, by at least 0.37 eV.", "When HSE06 is made self-consistent with spin–orbit coupling, any gap is still under 0.05 eV.", "The remaining notes are on the crystal's structure and ground state.", "Learned potentials relaxed some other structures of this formula and put them higher, and DFT didn't calculate them, so one may still be lower.", "Spin–orbit coupling takes the ground state's density of states at the Fermi level from 0.12 to 0.09 per eV per atom."]}, "run_times": {"this_property": ["HSE06 single point with band energies (7 atoms, 100 k-points, bands at 6 k-points): 12 min on 16 vCPUs (Intel Xeon 6975P-C).", "HSE06+SOC single point with band energies (7 atoms, 100 k-points, bands at 3 k-points): 49 min on 16 vCPUs (AMD EPYC).", "Together these used 16 vCPU-hours."]}}